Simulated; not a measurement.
{"formula": "NiCO3", "space_group": "R-3c", "property": "relaxed structure and ground state", "method": {"name": "r²SCAN0", "program": "dft", "in_general": "The crystal is relaxed with density functional theory in a plane-wave PAW code, using r²SCAN0, a hybrid of r²SCAN with a quarter of exact exchange, with spin. DFT starts from a learned potential's guess (PET-MAD or PET-OMat) where that lies near the starting structure, and from the starting structure too where the guess goes far. A few collinear magnetic orders are tried wherever a moment survives, and the relaxation keeps the starting symmetry unless such an order lowers it. All this is at 0 K, for perfectly ordered crystals, without zero-point energy, spin–orbit coupling, a Hubbard U or long-range dispersion forces. Here r²SCAN relaxes each crystal first and searches its magnetic orders. r²SCAN0 then relaxes it again on a coarser k-mesh, and its energy is corrected to the usual mesh by the change that r²SCAN shows between the two. In HSE06, where we tested it, that leaves an error of about 2 meV per atom in an insulator, and up to 20 in a metal. Where both functionals give a crystal no moments and a gap of over 0.15 eV, and r²SCAN shows that the coarser mesh displaces its structure, that is corrected in the same way.", "caveats": ["Elemental Ni's magnetic order and energy are in doubt, since its d orbitals have several states. In our tests in HSE06, a ferromagnet of lower symmetry lay 0.05 eV per atom below the cubic one that was compared."]}, "notes": ["Elemental Ni's magnetic order and energy are in doubt, since its d orbitals have several states. In our tests in HSE06, a ferromagnet of lower symmetry lay 0.05 eV per atom below the cubic one that was compared."], "values": {"volume_Å3_per_atom": 8.86, "density_g_per_cm3": 4.45, "formation_energy_eV_per_atom": -1.744, "band_gap_eV": 7.17, "least_direct_gap_eV": 7.19, "magnetic_order": "antiferromagnetic", "net_spin_moment_μB_per_formula_unit": 0.0, "largest_atomic_spin_moment_μB": 1.77}, "structure": {"cell": {"a": 4.575, "c": 14.661}, "sites": [["Ni", "6b", 0, 0, 0], ["C", "6a", 0, 0, 0.25], ["O", "18e", 0.2783, 0, 0.25]], "relaxed_in": "r²SCAN0", "starting_structure": "a measured one from the Crystallography Open Database", "before_relaxation": {"space_group": "R-3c", "cell": {"a": 4.612, "c": 14.735}, "sites": [["Ni", "6b", 0, 0, 0], ["C", "6a", 0, 0, 0.25], ["O", "18e", 0.2799, 0, 0.25]]}}, "measured": ["Measured at an unlisted temperature: a = 4.612 Å and c = 14.735 Å (Pertlik, Acta Crystallographica C, 1986; COD 9007712). The relaxed volume is 2.1% smaller. In the measured cell, the relaxed fractional coordinates put every atom within 0.01 Å of its measured place."], "notes_on_the_results": {"notes": ["Relaxed NiCO₃: space group R-3c, 10 atoms in the primitive cell, 8.86 Å³ per atom, 4.45 g/cm³", "Neighbours: Ni has 6 O at 2.07 Å [NiO₆ octahedron]. C has 3 O at 1.27 Å. O has 1 C at 1.27 Å and 2 Ni at 2.07 Å. The shortest Ni–Ni distance is 3.60 Å.", "Formation energy: −1.744 eV per atom, from fcc Ni (space group Fm-3m, antiferromagnetic in the lowest state that our search found in r²SCAN0, unlike the real metal), graphite (space group P6_3/mmc) and O₂ molecules.", "Magnetism: antiferromagnetic, with no net moment. Spins are opposed in all of the Ni–Ni pairs at 3.60 Å and in none at 4.58 Å. The spins form alternating (001) layers, 2.4 Å apart. The moments within atomic spheres, whose radii are about 0.4 of each atom's shortest bond and so grow with it, are Ni ±1.77 μB. r²SCAN searched the magnetic orders from seven collinear starts, and its best with opposed spins was then relaxed in r²SCAN0 too. In r²SCAN0 that lies 0.6 meV per Ni above parallel spins, which is too little to rank them. In r²SCAN itself, the best order with opposed spins lies 8.9 meV per Ni below parallel spins.", "r²SCAN had relaxed the crystal to 8.92 Å³ per atom.", "Band gap (r²SCAN0): 7.17 eV, indirect, from the zone-boundary point k = (0, 0.5, 1) to a point near k = (0.07, 0.36, 0.44). The least direct gap is 7.19 eV, at the zone-boundary point k = (0, 0.5, 1). On this structure r²SCAN's gap is 3.06 eV, from a point near k = (0.2, 0.2, 1) to a point near k = (0.07, 0.36, 0.44), and its least direct gap is 3.09 eV. Here k is in the reciprocal axes of the conventional cell."]}, "run_times": {"this_calculation": ["r²SCAN single point, 16 runs: from 4 s (10 atoms, 50 k-points, spin-polarised) to 17 s (20 atoms, 64 k-points, spin-polarised, light settings) on 4 vCPUs, summing to 2.5 min.", "r²SCAN relaxation (10 atoms, 100 k-points, spin-polarised, 6 steps): 13 s on 4 vCPUs (AMD EPYC).", "r²SCAN0 single point, 2 runs (10 atoms, 50 k-points, spin-polarised): 11 to 18 s each on 16 vCPUs.", "PBEsol+U single point, 2 runs (10 atoms, 25 k-points, spin-polarised): 5 s each on 4 vCPUs (AMD EPYC).", "r²SCAN0 single point, 2 runs (10 atoms, 50 k-points, spin-polarised): 22 to 34 s each on 16 vCPUs (AMD EPYC).", "r²SCAN0 relaxation, 2 runs (10 atoms, 50 k-points, spin-polarised, 6 steps): 27 to 33 s each on 16 vCPUs.", "r²SCAN single point with band energies, 2 runs (10 atoms, 448 k-points, spin-polarised): 5 s (bands at 141 k-points) and 7 s (bands at 85 k-points) on 16 vCPUs.", "r²SCAN0 single point with band energies (10 atoms, 4×4×4 k-mesh, bands at 4 k-points, spin-polarised): 13 s on 16 vCPUs (AMD EPYC).", "Together these used 57 vCPU-minutes."]}}